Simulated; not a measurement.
{"formula": "CuAg2Zn", "space_group": "Imm2", "property": "optical response and colour of a metal", "method": {"name": "r²SCAN", "program": "dft", "known_error": "In our tests on 21 metals, its reflectance near 633 nm missed the measured one by 4 percentage points in the median, but by 19 to 28 in copper, TiN and AuAl₂, and in an earlier test by 38 in VN."}, "notes": ["The spectrum is that of independent particles, without local fields or spin–orbit coupling. The free electrons' damping isn't calculated, but taken as 0.1 eV. The transitions between bands are smeared by 0.1 eV, and their lifetimes, which would smooth peaks and dips, are left out.", "A reflectance is a flat surface's at normal incidence, and the colour is that of its mirror reflection in daylight. They and ε are means over polarisations. The film is free-standing and has that mean ε, and the sunlight is AM1.5G. The sphere is far smaller than the wavelength, and a value for a range is a mean over photon energy.", "r²SCAN puts the filled d bands of Cu and Ag too high, so any transitions from them begin too low, in a true metal by some tenths of an eV.", "The lowest plasmon is taken as the first energy at which ε₁ rises through zero with an ε₂ under 2, or under 5 if that zero is sharp."], "structure": {"cell": {"a": 3.052, "b": 4.417, "c": 8.84}, "sites": [["Cu", "2a", 0, 0, 0], ["Ag", "2a", 0, 0, 0.4739], ["Ag", "2b", 0, 0.5, 0.2484], ["Zn", "2b", 0, 0.5, 0.7206]], "relaxed_in": "r²SCAN", "starting_structure": "a calculated one from the Alexandria database"}, "values": {"unscreened_plasma_energy_of_free_electrons_eV": 8.09, "least_unscreened_plasma_energy_over_polarisations_eV": 7.56, "polarisation_of_plasmon_and_onset": "along a", "lowest_plasmon_eV": null, "interband_onset_eV": null, "reflectance_percent": {"450 nm": 64, "550 nm": 90, "633 nm": 93, "650 nm": 93}, "permittivity_at_633_nm": {"ε1": -19, "ε2": 3.5}, "interband_ε2": {"0.5 eV": 84, "0.75 eV": 62, "1 eV": 30, "1.25 eV": 13, "1.5 eV": 6.6, "2 eV": 2.5, "3 eV": 3.6, "5 eV": 4.0}, "plasmonic_quality_−ε1/ε2_at_633_nm": 5.4, "colour_CIELAB": {"L*": 95, "a*": -5, "b*": 18, "C*": 19}, "sunlight_absorbed_by_an_opaque_piece_percent": 14, "daylight_through_a_10_nm_film_percent": 51, "width_of_hyperbolic_range_eV": 0.0, "absorption_of_a_small_sphere_in_water_um2_per_um3": {"400 to 700 nm": 35, "700 to 1350 nm": 0.89}, "mean_interband_ε2_from_800_to_2500_nm": 37}, "ground_state": {"method": "r²SCAN", "program": "dft", "energy_above_hull_meV_per_atom": 77, "magnetic_order": "none"}, "notes_on_the_results": {"notes": ["The free electrons' plasma energy is 8.09 eV (8.7 along a, 8.0 along b and 7.6 along c). The plasmon is given for light polarised along a, where the crystal conducts best. That polarisation's ε₁ first rises through zero at 7.43 eV, but with an ε₂ of 2.3 that is too damped to count as a plasmon. With such a loss a zero counts only if its width is under a fifth of its energy, and this one's width is 4.20 eV. That polarisation has no plasmon up to 22 eV.", "Up to 8 eV, the mean ε₂ of the transitions between bands has local peaks of 85 at 0.5 eV and 7.5 at 3.6 eV. For light polarised along a, the ε₂ of the transitions between bands is already over 1 at 0.3 eV, the lowest energy that is looked at, so no onset is given.", "At 633 nm, depending on the polarisation, it reflects 94% along a, 93% along b and 91% along c, a contrast of 3 points.", "Between 0.5 and 5 eV, a small sphere of it in water absorbs with its most prominent peak at 2.91 eV, where its cross-section for each volume is 83 μm² per μm³ and ε is −3.3 + 3.6i for the polarisation that absorbs most. By 5 eV that cross-section has risen further, to 113. The sphere's plasmon needs ε₁ near −3.5 and a small ε₂.", "From 7.43 eV to 7.70 eV, ε₁ is negative for one polarisation and positive for another, and that is the widest of several such stretches. But to count as hyperbolic it has to be larger in size than ε₂ in both, and no such range is 0.05 eV wide. Within that stretch it comes nearest at 7.56 eV, where ε is 0.14 + 2.3i along a, −0.05 + 2.3i along b and −0.14 + 2.3i along c."]}, "run_times": {"this_property": ["r²SCAN single point with independent-particle optics (4 atoms, 1,024 k-points, 55 bands, k·p interpolation between the k-points): 96 s on 4 vCPUs (Intel Xeon)."]}}